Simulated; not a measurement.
{"title": "HF breaking the Si–O back bond of (*O)₃SiF, with NH₃ as the proton's relay, on amorphous SiO₂ with 1.4 free OH per nm², at site 2", "sort": "cleavage of a back bond", "process": "chemical etching, by neutral molecules or atoms in a vacuum, with no ions, light or solvent", "equation": "(*O)₃SiF + HF(g) + NH₃(g) → (*O)₂SiF₂ + *OH + NH₃(g)", "notation": "A star marks an atom that is bound to the rest of the solid, a dot a dangling bond, and (g) one molecule or atom in the gas.", "surface": "amorphous SiO₂ with 1.4 free OH per nm². On the reacting Si atom, F took the place of OH. The values are those of this slab's site 2 alone, and a glass's other sites can differ widely, even with the same formula.", "molecules": ["HF, hydrogen fluoride", "NH₃, ammonia"], "series": [{"series": "A molecule breaks one of a surface atom's bonds (the etchant: HF; the surface: amorphous SiO₂ with 1.4 free OH per nm²; the site: 2; the bond: to *O (a back bond); the atom's end groups: F; the atom's bonds to the solid: 3)", "what_changes": "the proton's relay", "here": "NH₃"}, {"series": "A molecule breaks one of a surface atom's bonds (the etchant: HF; the proton's relay: NH₃; the surface: amorphous SiO₂ with 1.4 free OH per nm²; the site: 2; the bond: to *O (a back bond); the atom's bonds to the solid: 3)", "what_changes": "the atom's end groups", "here": "F"}, {"series": "A molecule breaks one of a surface atom's bonds (the etchant: HF; the proton's relay: NH₃; the atom's end groups: F; the atom's bonds to the solid: 3; the kind of bond: one to the solid)", "what_changes": "the surface and its site, and where an atom has unlike bonds the one that breaks", "here": "amorphous SiO₂ with 1.4 free OH per nm²; site 2; (*O)₃SiF; bond to *O (a back bond)"}, {"series": "A molecule breaks one of a surface atom's bonds (the etchant: HF; the proton's relay: NH₃; the surface: amorphous SiO₂ with 1.4 free OH per nm²; the site: 2; the atom's end groups at first: F; the kind of bond: one to the solid; the earlier steps' gas: HF)", "what_changes": "the number of earlier steps on that atom", "here": "0, (*O)₃SiF, bond to *O (a back bond)"}], "method": {"slab": "The slab was cut from a glass that the learned potential PET-MAD-S 1.6 quenched from the melt, and that r²SCAN+rVV10 relaxed to zero stress. Its lower part is held, and the cut bonds there are capped with H or OH. That potential chose which silanols to condense, and annealed the top, and r²SCAN+rVV10 then chose among several forms. For this record DFT relaxed all but the 34 held atoms of the slab's 94 (Si₂₉H₇O₅₇F), in a periodic cell of 12.05 by 12.04 Å at 91° (1.45 nm²) that is 25 Å high. The cell's sides and the held atoms' places were set beforehand, with our DFT code, another plane-wave PAW code.", "dft": "Plane-wave PAW DFT in VASP 6.6.1, with a cutoff of 500 eV, the Γ point alone, Gaussian smearing of 0.01 eV and a dipole correction. Each gas is one molecule in a box, at the same cutoff. The PAW datasets are VASP's F_GW_new, H_GW, N_GW_new, O_GW_new and Si, whose projectors are applied in real space on slabs. Structures were converged on r²SCAN+rVV10's own forces, to 0.03 eV/Å unless a doubt says otherwise, by our optimiser, in which a learned potential only chooses the next point. Each energy is then a single point from a fresh start, with its total moment held at a whole number. Where a closed shell on a slab had orbitals that polarise easily, or a narrow gap, a start with opposed moments was tried too, and a triplet if that won, if the gap was narrow or, in r²SCAN+rVV10, if one atom had filled and empty levels close together. A molecule with a small gap was tried at other total moments. Other methods began from r²SCAN+rVV10's moments, and on a slab kept an open shell's total. The lowest state is given, and that search can miss a lower one. The values in HSE06-D3(BJ), rev-vdW-DF2 and RPBE are such single points on r²SCAN+rVV10's structures, and not those methods' own minima or saddles. RPBE has no dispersion term, so can put a state that dispersion binds, as it does a large adsorbed molecule, far too high. Short launches in RPBE start each run, seed its spins, and print the charges of r²SCAN+rVV10's orbitals, which they then hold still. Their energies and forces, of which VASP can warn, aren't used. HSE06's exact exchange is on VASP's coarser grid (PRECFOCK = Fast), which by an estimate puts about 1% of such cases off by 0.02 to 0.05 eV, or over 10% of a small value.", "search": "Paths were searched with the potential PET-MAD (PET-MAD-S 1.6, learned from r²SCAN without spin), with D3(BJ) added. From 3 choices of reacting atoms it relaxed 179 poses with the bonds half made, tried to climb from 26 of them to saddles, and drove the bonds from 16 other starts, and found 29 paths, repeats included. 5 of the lowest paths were then tried in DFT. The record gives one that runs downhill from the gas if there is one, and otherwise the lowest, preferring those without side reactions. Each saddle has a negative curvature in DFT, and was followed down on both sides. A lower path, or another reaction altogether, may exist. Any barrier between the gas and the path's start wasn't searched for in DFT. Beside those counts, a second search from 40 new starts, with another learned potential, offered DFT two further paths. The lowest product was also sought by a second search, from new starts. Adsorbed forms were then sought again, by 234 relaxations on PET-MAD, this time also keeping those in which a proton passes to a base. DFT relaxed none of the new forms.", "clusters": "A value “on a cluster” is the slab's in HSE06-D3(BJ), plus the named method's less HSE06-D3(BJ)'s on H9F2NO3Si2, which is cut from each structure around the reacting atoms, with H on its 5 cut bonds. A gas is its own cluster. Those runs are PySCF's, all-electron and scalar-relativistic (X2C), with density fitting and no counterpoise correction. The functionals are in x2c-TZVPPall with added diffuse functions, and the VV10 and rVV10 terms are evaluated on densities that were converged without them. CCSD(T) is on restricted Hartree–Fock orbitals in x2c-TZVPPall, with a frozen core, and without the empty natural orbitals that MP2 and HSE06 hardly fill. MP2 adds those orbitals and the step to x2c-QZVPPall with diffuse functions, without extrapolating. Whatever the cluster leaves out, such as most of a molecule's binding by dispersion, stays the hybrid's. As a test of the cut, the change from r²SCAN+rVV10 to HSE06-D3(BJ) in the reaction energy differs by 0.03 eV between cluster and slab, or 1% of that value. In six steps of deposition, ωB97M-V's values on a cluster lay a mean 0.07 eV (6%) from its values on the whole slab in our DFT code, mostly binding more, and 0.19 eV (25%) for one adsorption.", "zero_point_terms": "They are harmonic, from the vibrations of 12 atoms at and around the reacting bonds, with all the others held. DFT's are from central differences of 0.03 Å, which soften the turning of an X–H, so that a free H₂'s or HF's reads up to about 200i cm⁻¹. "}, "known_errors": ["Where 17 saddles from the same search were set against experiments, mostly for small molecules on silicon and metals, r²SCAN+rVV10's energy from the gas was off by 0.38 eV on average (70% of their mean size), and too low in 16. Against seven measured activation energies of eliminations from silanes, halodisilanes and germanes in the gas, r²SCAN+rVV10 with zero-point terms was off by 0.18 eV on average (8%), and missed our mark on the changes between like reactions (0.28 eV off, or about 100% of their mean size). On those molecules ωB97M-V (7%) and CCSD(T) (5%) met our marks. The highest step of one atom's removal didn't predict the measured activation energies of eight whole etches of Si and SiO₂, and missed our mark. Three of those, all by halogens or their atoms, had a stage for which no path to a stable product was found, and the other five were off by 0.8 eV on average (about 80%). These checks, and any counts of repeated searches, are from calculations in our DFT code, another code. The quickest 26 of 28 steps that were searched afresh in both codes had the same sort of outcome, though in one a search found only a part of the path. Their r²SCAN+rVV10 barriers and other energies differed by a mean 0.018 eV (under 2%), and by at most 0.05 eV but for two reaction energies (0.13 and 0.28 eV), whose searches probably found different products. The other 2 weren't compared.", "In a random 44 steps with a whole barrier, a harder search from another seed moved that by a mean 0.04 eV (3%), and lowered no highest saddle by over 0.05 eV, but in two it found only a barrier 0.3 or 0.5 eV (5 or 48%) higher. Of eight with a partial or stray path, it lowered one by 1.05 eV (75% of those barriers' mean). Of 11 with no barrier, it gave a saddle in one. ", "Energies are electronic ones, extrapolated to no smearing, with no zero-point, thermal or entropy terms and no spin–orbit coupling. They hold for this slab and coverage, and the slab's size wasn't varied for this case.", "A lower adsorbed form may still lie nearby. "], "doubts": ["This is one patch of 1.5 nm² of one glass, whose sites differ from each other and from other patches'. It has strained small rings, and hollows about 5 Å deep. Its two silanols are a vicinal pair, with no hydrogen bond. One top Si is strongly flattened, and may be unusually reactive.", "Some of these results are doubtful; see the notes after them."], "reacting_bonds": {"mechanism_searched": "The reacting Si atom gains F, and the O atom from which it parts gains H. The proton goes by way of NH₃, which takes it and gives up one of its own.", "site_and_mechanism": "by a relay", "bonds_to_form": ["Si72–F95", "N97–H96", "O91–H98"], "bonds_to_break": ["F95–H96", "N97–H98", "Si72–O91"]}, "outcome": "One saddle was found on the path. The step's largest rise is from the path's end to the products apart.", "values": [{"quantity": "barrier, for a later part of the step", "definition": "The energy of the saddle less that of the path's start. Each method takes its own largest such value, among the sound states that it calculated, so in RPBE it's from the adsorbed complex to the saddle.", "eV": {"r²SCAN+rVV10": 0.09, "CCSD(T) on a cluster": 0.13, "HSE06-D3(BJ)": 0.07, "rev-vdW-DF2": 0.08, "RPBE": 0.17, "ωB97M-V on a cluster": 0.14}, "agreement": "The slab's 3 methods with dispersion span 0.02 eV.", "zero_point_term_to_add_eV": {"r²SCAN+rVV10": -0.04}}, {"quantity": "saddle's energy from the gas, for a later part of the step", "definition": "The energy of the saddle less that of the reactants apart. It's negative where the saddle lies below the gas's level.", "eV": {"r²SCAN+rVV10": -1.55, "CCSD(T) on a cluster": -1.14, "HSE06-D3(BJ)": -1.29, "rev-vdW-DF2": -1.34, "RPBE": -0.42, "ωB97M-V on a cluster": -1.27}, "agreement": "The slab's 3 methods with dispersion agree on the sign, and span 0.26 eV, or 17% of r²SCAN+rVV10's value. RPBE, without dispersion, has the same sign as r²SCAN+rVV10.", "zero_point_term_to_add_eV": {"r²SCAN+rVV10": 0.22}}, {"quantity": "reverse barrier, for a part of the step", "definition": "The energy of the saddle less that of the path's end.", "eV": {"r²SCAN+rVV10": 1.17, "CCSD(T) on a cluster": 1.39, "HSE06-D3(BJ)": 1.29, "rev-vdW-DF2": 1.03, "RPBE": 1.4, "ωB97M-V on a cluster": 1.27}, "agreement": "The slab's 3 methods with dispersion span 0.26 eV, or 22% of r²SCAN+rVV10's value.", "zero_point_term_to_add_eV": {"r²SCAN+rVV10": 0.03}}, {"quantity": "largest rise", "definition": "Each method's own largest rise from one state to a later one, between the reactants and the products, among the states that it calculated. In r²SCAN+rVV10 it's from the path's end to the products apart.", "eV": {"r²SCAN+rVV10": 0.6, "CCSD(T) on a cluster": 0.53, "HSE06-D3(BJ)": 0.58, "rev-vdW-DF2": 0.58, "RPBE": 0.32, "ωB97M-V on a cluster": 0.55}, "agreement": "The slab's 3 methods with dispersion span 0.02 eV, or 3% of r²SCAN+rVV10's value.", "zero_point_term_to_add_eV": {"r²SCAN+rVV10": -0.08}}, {"quantity": "adsorption energy", "definition": "The energy of the adsorbed complex less that of the reactants apart. It's negative where the gas binds, before it reacts. Only places near the reacting sites were searched.", "eV": {"r²SCAN+rVV10": -1.32, "CCSD(T) on a cluster": -1.04, "HSE06-D3(BJ)": -1.21, "rev-vdW-DF2": -1.24, "RPBE": -0.6, "ωB97M-V on a cluster": -1.1}, "agreement": "The slab's 3 methods with dispersion agree on the sign, and span 0.11 eV, or 8% of r²SCAN+rVV10's value. RPBE, without dispersion, has the same sign as r²SCAN+rVV10.", "zero_point_term_to_add_eV": {"r²SCAN+rVV10": 0.16}}, {"quantity": "reaction energy", "definition": "The energy of the products apart less that of the reactants apart. It's negative where the step releases energy. The surface after was relaxed from this path's end, and may not be in its lowest form.", "eV": {"r²SCAN+rVV10": -2.12, "CCSD(T) on a cluster": -2.0, "HSE06-D3(BJ)": -2.0, "rev-vdW-DF2": -1.79, "RPBE": -1.5, "ωB97M-V on a cluster": -1.99}, "agreement": "The slab's 3 methods with dispersion agree on the sign, and span 0.33 eV, or 16% of r²SCAN+rVV10's value. RPBE, without dispersion, has the same sign as r²SCAN+rVV10.", "zero_point_term_to_add_eV": {"r²SCAN+rVV10": 0.12}}, {"quantity": "reaction energy to the lowest product found", "definition": "The same equation's energy, to the lowest product of a separate search over sites and conformers, which a learned potential proposed and DFT relaxed. No path to that product was calculated. This case's series take this value. Its route or site: by a relay. In it Si72 is bonded to F94, F95, O60 and O70; O91 is bonded to H98 and Si74; F95 is bonded to Si72; H98 is bonded to O91.", "eV": {"r²SCAN+rVV10": -2.17, "HSE06-D3(BJ)": -2.04, "rev-vdW-DF2": -1.83, "RPBE": -1.53}, "agreement": "The slab's 3 methods with dispersion agree on the sign, and span 0.34 eV, or 16% of r²SCAN+rVV10's value. RPBE, without dispersion, has the same sign as r²SCAN+rVV10."}, {"quantity": "reaction energy before anything leaves", "definition": "The energy of the path's end less that of the reactants apart.", "eV": {"r²SCAN+rVV10": -2.72, "CCSD(T) on a cluster": -2.53, "HSE06-D3(BJ)": -2.57, "rev-vdW-DF2": -2.37, "RPBE": -1.83, "ωB97M-V on a cluster": -2.54}, "agreement": "The slab's 3 methods with dispersion agree on the sign, and span 0.35 eV, or 13% of r²SCAN+rVV10's value. RPBE, without dispersion, has the same sign as r²SCAN+rVV10.", "zero_point_term_to_add_eV": {"r²SCAN+rVV10": 0.2}}, {"quantity": "desorption energy of what leaves", "definition": "The energy of the products apart less that of the path's end. It includes the surface's relaxation afterwards, and no barrier to it was searched for.", "eV": {"r²SCAN+rVV10": 0.6, "CCSD(T) on a cluster": 0.53, "HSE06-D3(BJ)": 0.58, "rev-vdW-DF2": 0.58, "RPBE": 0.32, "ωB97M-V on a cluster": 0.55}, "agreement": "The slab's 3 methods with dispersion agree on the sign, and span 0.02 eV, or 3% of r²SCAN+rVV10's value. RPBE, without dispersion, has the same sign as r²SCAN+rVV10.", "zero_point_term_to_add_eV": {"r²SCAN+rVV10": -0.08}}], "notes": ["No rate is given, since the barrier or the vibrations that were calculated don't support one."], "states": {"about": "All of these are r²SCAN+rVV10's, unless a key names another method. An atom's number is its place in the cell, and a bonded neighbour is any atom within about 1.3 times the sum of the covalent radii, which at a saddle can be a mere contact. Energies count from the surface before the step, with any arriving gas far away. An imaginary wavenumber is from DFT's curvature along a direction that the optimiser's model gave, so its size is roughly a lower limit. Stiff vibrations are the harmonic ones above 1300 cm⁻¹, of the atoms around the reacting bonds alone. A slab's gap and edges are those of the whole thin slab at its k-points, surface states and underside included, so they aren't the material's own. Where a molecule has no bound empty level, its LUMO is a state of its box. The dipole is the whole cell's, and is positive where its positive end is on top. Bader's charges are from VASP's smooth valence density, in basins that critic2 found, and in tests lay up to 0.23 e from those of our DFT code (about 6% of Si's, and 10% of H's). ", "in_order": [{"state": "the surface before the step", "is": "a minimum", "lengths_Å": {"Si72–O91": 1.65}, "bonded_neighbours_Å": {"Si72": "F94 1.58, O60 1.63, O70 1.63, O91 1.65", "O91": "Si74 1.65, Si72 1.65"}, "bader_charges_e": {"Si72": 3.26, "O91": -1.61}, "gap_eV": {"r²SCAN+rVV10": 5.83, "HSE06-D3(BJ)": 6.94}, "band_edges_from_the_vacuum_eV": {"r²SCAN+rVV10": {"highest_filled": -8.04, "lowest_empty": -2.21}, "HSE06-D3(BJ)": {"highest_filled": -8.98, "lowest_empty": -2.03}}, "dipole_e_Å": -0.43, "angles_deg": {"Si72–O91–Si74": 142}}, {"state": "the first arriving gas", "is": "a molecule of HF", "lengths_Å": {"F95–H96": 0.92}, "stiff_vibrations_per_cm": [4055], "bonded_neighbours_Å": {"F95": "H96 0.92", "H96": "F95 0.92"}, "bader_charges_e": {"F95": -0.77, "H96": 0.77}, "homo_lumo_gap_eV": {"r²SCAN+rVV10": 9.72, "HSE06-D3(BJ)": 10.73}}, {"state": "the second arriving gas", "is": "a molecule of NH₃", "lengths_Å": {"N97–H98": 1.01}, "stiff_vibrations_per_cm": [1663, 1665, 3449, 3570, 3574], "bonded_neighbours_Å": {"N97": "H99 1.01, H98 1.01, H100 1.01", "H98": "N97 1.01"}, "bader_charges_e": {"N97": -1.23, "H98": 0.41}, "homo_lumo_gap_eV": {"r²SCAN+rVV10": 6.21, "HSE06-D3(BJ)": 6.75}}, {"state": "the adsorbed complex", "is": "a minimum off the path, the lowest that was found with the gas whole, which may lie at another site", "energy_eV": -1.32, "lengths_Å": {"N97–H96": 1.41, "F95–H96": 1.05, "N97–H98": 1.02, "F95–H93": 1.67, "H98–O78": 2.02}, "stiff_vibrations_per_cm": [1367, 1644, 1679, 1890, 3402, 3513, 3570], "bonded_neighbours_Å": {"O78": "Si74 1.66, Si71 1.69", "H93": "O92 0.99", "F95": "H96 1.05", "H96": "F95 1.05", "N97": "H100 1.01, H99 1.02, H98 1.02", "H98": "N97 1.02"}, "bader_charges_e": {"O78": -1.61, "H93": 0.72, "F95": -0.8, "H96": 0.68, "N97": -1.3, "H98": 0.5, "sum over the atoms from the gas": 0.01}, "gap_eV": {"r²SCAN+rVV10": 5.85, "HSE06-D3(BJ)": 6.95}, "dipole_e_Å": 0.01}, {"state": "the path's start", "is": "a minimum", "energy_eV": -1.64, "lengths_Å": {"Si72–F95": 1.69, "N97–H96": 1.05, "O91–H98": 2.19, "F95–H96": 2.61, "N97–H98": 1.02, "Si72–O91": 1.83}, "bonded_neighbours_Å": {"Si72": "F94 1.62, F95 1.69, O60 1.66, O70 1.73, O91 1.83", "O91": "Si74 1.61, Si72 1.83", "F95": "Si72 1.69", "H96": "N97 1.05", "N97": "H100 1.01, H98 1.02, H96 1.05, H99 1.05", "H98": "N97 1.02"}, "bader_charges_e": {"Si72": 3.27, "O91": -1.59, "F95": -0.86, "H96": 0.59, "N97": -1.33, "H98": 0.53, "sum over the atoms from the gas": 0.0}, "gap_eV": {"r²SCAN+rVV10": 5.82, "HSE06-D3(BJ)": 6.74}, "dipole_e_Å": 0.51}, {"state": "the saddle", "is": "a saddle", "energy_eV": -1.55, "lengths_Å": {"Si72–F95": 1.64, "N97–H96": 1.03, "O91–H98": 1.5, "F95–H96": 2.59, "N97–H98": 1.11, "Si72–O91": 2.17}, "angles_deg": {"H96–F95–Si72": 95, "O91–Si72–F95": 78, "F95–H96–N97": 93, "H98–N97–H96": 112, "N97–H98–O91": 165, "Si72–O91–H98": 90}, "bonded_neighbours_Å": {"Si72": "F94 1.60, F95 1.64, O60 1.64, O70 1.69, O91 2.17", "O91": "Si74 1.60, Si72 2.17", "F95": "Si72 1.64", "H96": "N97 1.03", "N97": "H100 1.01, H99 1.02, H96 1.03, H98 1.11", "H98": "N97 1.11"}, "bader_charges_e": {"Si72": 3.25, "O91": -1.52, "F95": -0.86, "H96": 0.56, "N97": -1.34, "H98": 0.58}, "gap_eV": {"r²SCAN+rVV10": 5.77, "HSE06-D3(BJ)": 6.71}, "dipole_e_Å": 0.48}, {"state": "the path's end", "is": "a minimum", "energy_eV": -2.72, "lengths_Å": {"Si72–F95": 1.58, "N97–H96": 1.02, "O91–H98": 1.01, "F95–H96": 2.61, "N97–H98": 1.71, "Si72–O91": 3.48}, "stiff_vibrations_per_cm": [1649, 1665, 2932, 3434, 3538, 3575], "bonded_neighbours_Å": {"Si72": "F94 1.56, F95 1.58, O60 1.60, O70 1.62", "O91": "H98 1.01, Si74 1.59", "F95": "Si72 1.58", "H96": "N97 1.02", "N97": "H100 1.01, H99 1.02, H96 1.02", "H98": "O91 1.01"}, "bader_charges_e": {"Si72": 3.27, "O91": -1.49, "F95": -0.85, "H96": 0.46, "N97": -1.29, "H98": 0.66}, "gap_eV": {"r²SCAN+rVV10": 5.63, "HSE06-D3(BJ)": 6.62}, "dipole_e_Å": -0.11}, {"state": "the surface after the step", "is": "a minimum", "lengths_Å": {"Si72–F95": 1.58, "O91–H98": 0.96, "Si72–O91": 3.6}, "stiff_vibrations_per_cm": [3822], "bonded_neighbours_Å": {"Si72": "F95 1.58, F94 1.58, O60 1.60, O70 1.61", "O91": "H98 0.96, Si74 1.60", "F95": "Si72 1.58", "H98": "O91 0.96"}, "bader_charges_e": {"Si72": 3.27, "O91": -1.49, "F95": -0.84, "H98": 0.71}, "gap_eV": {"r²SCAN+rVV10": 5.84, "HSE06-D3(BJ)": 6.96}, "band_edges_from_the_vacuum_eV": {"r²SCAN+rVV10": {"highest_filled": -7.85, "lowest_empty": -2.01}, "HSE06-D3(BJ)": {"highest_filled": -8.8, "lowest_empty": -1.83}}, "dipole_e_Å": -0.48}, {"state": "the leaving gas", "is": "a molecule of NH₃", "lengths_Å": {"N97–H96": 1.01}, "stiff_vibrations_per_cm": [1663, 1666, 3451, 3572, 3576], "bonded_neighbours_Å": {"H96": "N97 1.01", "N97": "H100 1.01, H96 1.01, H99 1.01"}, "bader_charges_e": {"H96": 0.41, "N97": -1.24}, "homo_lumo_gap_eV": {"r²SCAN+rVV10": 6.2, "HSE06-D3(BJ)": 6.75}}]}, "structures": {"about": "Positions in Å of the reacting groups and the atoms that hold them, with the vacuum along +z. The minima and saddles are r²SCAN+rVV10's. The slab is periodic in its plane, so two bonded atoms may be printed a cell apart.", "the path's start": "O60 8.10 5.85 13.09; O70 9.83 6.37 15.25; Si72 8.51 5.43 14.64; Si74 7.48 2.58 14.80; O91 7.68 4.03 15.48; F94 7.46 6.40 15.42; F95 9.63 4.27 14.16; H96 10.97 4.05 16.39; N97 10.21 3.43 16.76; H98 9.36 3.99 16.89; H99 9.92 2.70 16.07; H100 10.49 3.01 17.64", "the saddle": "O60 8.09 5.89 13.07; O70 9.80 6.58 15.13; Si72 8.55 5.56 14.61; Si74 7.47 2.50 14.87; O91 7.63 3.90 15.65; F94 7.43 6.31 15.46; F95 9.59 4.33 14.30; H96 10.55 4.22 16.70; N97 9.81 3.56 17.01; H98 8.83 3.79 16.56; H99 10.00 2.64 16.62; H100 9.77 3.52 18.03", "the path's end": "O60 8.12 6.01 13.05; O70 9.83 6.87 14.98; Si72 8.64 5.86 14.56; Si74 7.25 2.23 14.97; O91 6.96 3.26 16.15; F94 7.47 6.08 15.56; F95 9.23 4.40 14.71; H96 9.91 4.31 17.23; N97 9.25 3.60 17.55; H98 7.75 3.50 16.73; H99 9.63 2.71 17.26; H100 9.25 3.61 18.57"}, "notes_on_the_results": {"doubts": ["At the path's start F95–H96 parted already. No saddle was located for that, and one may lie higher.", "One of the potential's lowest adsorbed complexes reacted as DFT relaxed it, by this step or another, so there may be a way with no barrier."]}, "run_times": ["search for the lowest product with the learned potential PET-MAD and D3(BJ), 2 runs (96 to 100 atoms): 661 to 865 s each on 16 vCPUs (AMD EPYC).", "search for the step's paths with the learned potential PET-MAD and D3(BJ) (100 atoms): 3,271 s on 16 vCPUs (Intel Xeon).", "starts for a second search with the learned potential PET-MAD and D3(BJ) (100 atoms): 564 s on 8 vCPUs (AMD EPYC).", "searches for saddles and their ends with a learned potential, and not DFT (100 atoms): 148 s on one shared H100.", "single points on a second search's paths with the learned potential PET-MAD and D3(BJ) (100 atoms): 192 s on 4 vCPUs (AMD EPYC).", "first guesses at the step's saddles with the learned potential PET-MAD and D3(BJ) (96 atoms): 296 s on 16 vCPUs (Intel Xeon).", "relaxations with a learned potential, and not DFT (96 atoms): 69 s on one shared H100.", "checks of the proposed structures with the learned potential PET-MAD and D3(BJ) (96 atoms): 22 s on 8 vCPUs (Intel Xeon).", "search for adsorbed complexes with the learned potential PET-MAD and D3(BJ), 2 runs (100 atoms): 568 to 1,272 s each on 16 vCPUs (AMD EPYC).", "single points of a molecule or a capped cluster in HSE06-D3(BJ), ωB97M-V, r²SCAN+rVV10, in a triple-zeta basis, in PySCF, 9 runs (2 to 17 atoms): 10 to 124 s each on 8 vCPUs (AMD EPYC, Intel Xeon).", "CCSD(T) of a molecule or a capped cluster in a triple-zeta basis, with MP2 in a quadruple-zeta one, in PySCF, 4 runs (2 to 11 atoms): 7 to 101 s each on 8 vCPUs (AMD EPYC, Intel Xeon).", "CCSD(T) of a molecule or a capped cluster in a triple-zeta basis, with MP2 in a quadruple-zeta one, in PySCF, 5 runs (13 to 17 atoms): 173 to 585 s each on 16 vCPUs (AMD EPYC, Intel Xeon)."]}